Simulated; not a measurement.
{"material": "amorphous SiO₂/largely crystalline HfO₂ with an oxide layer of Sm, at 3.6×10¹⁴ cations/cm²", "family": "thinner and thicker dipole layers between amorphous silica and largely crystalline hafnia", "design": {"dopant": "Sm", "codopant": null, "share": 50, "cations": 4}, "added_cations_1e14_per_cm2": {"Sm": 3.63}, "method": "Learned potentials made this structure. NEP89 quenched the two films, and PET-MAD relaxed them, and then, with every mass set to 25 u, melted the middle of the stack at 5000 K, held it at 3200 K for 4.5 ps, cooled it to 1400 K in 9 ps and then to 100 K, and relaxed it. r²SCAN in our DFT code at 500 eV (PAW, Γ point, dipole correction) then relaxed it for up to 12 steps, towards 0.12 eV/Å. Atoms tagged 0 stayed where the potentials put them, and those tagged 2 moved as one body. The undoped stacks' and crystalline oxides' values were calculated beforehand in our DFT code, with the same PAW files. A threshold shift is the vacuum step of a blank, which is the same stack with a layer of HfO₂, less this stack's. The learned potential is poor for open 4f shells, so it melted Y in place of Sm, and only the DFT relaxation tells the two apart. There Sm is trivalent, with its 4f electrons held in the core, so their levels are left out of the gap. The blank's layer has as many cations as this one. What HSE06 adds to the blank is taken from a blank with eight. No cell was tested for whether bonds still join the silica to the hafnia.", "check_against_measurements": "At this dose the method failed its check. With La, Al and Y, mean shifts from the blank were 0.165 V off, where predicting no shift gives 0.166, though the three came out in the measured order. From the stack with no layer, which wasn't the check's zero, they were 0.05 V off. The measured values were interpolated or scaled from other doses, and the other elements and quantities are unchecked at this one. No measured shift was compared for Sm.", "limits": "There is no silicon channel, gate metal or fixed charge, and the layer was put at the interface by hand. The potentials have no explicit long-range electrostatics. PET-MAD's energies favour large dipoles more than r²SCAN's do, so it probably exaggerates differences between layers. The slab's free faces can set its gap. The melt's height is fixed by an assumed volume for each oxide, which the added thickness mostly repeats.", "note": "This is one small glass. Its step scatters from glass to glass by 0.6 to 1.2 V, depending on the layer, so only the mean of many is a prediction. A state's shares are as our DFT code divides it among the atoms, and another division would give other shares.", "caution": "Some of these results are doubtful; see the notes after them.", "zero_of_the_shifts": "The blank only adds HfO₂ to HfO₂, which should shift nothing, yet its vacuum step lies 0.21 ± 0.05 V from that of the stack with no layer, for an unknown cause. So the zero of these shifts is unsure by about that much, and those from the blank were mostly more negative than the measured ones.", "threshold_shift_of_all_cells_V": {"mean": -0.344, "standard_error": 0.074, "cells": 128, "mean_from_the_stack_with_no_layer": -0.13}, "r2SCAN": {"vacuum_step_hafnia_less_silica_eV": -1.735, "slab_gap_eV": 4.169, "highest_filled_state_shares": {"O": 0.93, "Si": 0.01, "Hf": 0.05, "Sm": 0.01}, "lowest_empty_state_shares": {"O": 0.44, "Si": 0.0, "Hf": 0.54, "Sm": 0.02}, "threshold_shift_V": 1.444, "largest_force_left_eV_per_angstrom": 0.537, "dopants": {"Sm": {"effective_coordination_number": 4.82, "oxygen_bond_angstrom": 2.265, "share_of_its_oxygens_on_Si": 0.41, "share_of_its_oxygens_on_Hf": 0.59}}, "Si_O_Si_bridges": 45, "oxygens_on_one_Si": 6, "O_O_bonds": 0}, "structure_from_the_learned_potentials": {"cell_angstrom": [10.5, 10.5, 28.0], "elements": "O O O O Si O O Si O Si O Si O O O O O Si Si O O Si Si Si O Si O O O Si O O O Si Si O O O Si O Si O O Si O Si O O Si O O O O O Si O O O O O O Si O Si Si O O O Si O O Si O O Hf O O O O O Hf O Hf Hf O O O Hf Hf O Hf Hf O O Hf Hf O O O O O O O O O Hf O O Hf Hf O O O O O O O Hf O O O Hf Hf Hf O Hf Hf O O O Hf O O O Hf O O O Hf O Hf O Hf O O Sm Sm O O O O Sm Sm O", "tags": "1110101011001110101010100111111101010000011100000000000110011100111100011122121222121121222221111111221212212122121121211121112222122112211121221111111111", "positions_angstrom": [[3.158, 5.856, 11.442], [7.795, 8.257, 9.884], [9.581, 0.371, 11.507], [5.884, 2.443, 5.595], [0.618, 0.241, 10.967], [0.564, 1.267, 5.51], [9.215, 2.997, 12.104], [8.22, 1.629, 8.395], [8.778, 6.168, 9.723], [4.214, 5.316, 10.36], [4.979, 0.571, 7.36], [3.121, 4.092, 7.777], [4.594, 1.525, 12.126], [0.771, 9.457, 9.947], [9.697, 5.358, 13.178], [8.508, 2.124, 5.355], [9.37, 7.718, 12.135], [9.2, 8.319, 5.972], [1.612, 8.318, 9.154], [8.0, 7.351, 5.366], [5.639, 0.566, 10.109], [5.835, 0.018, 8.613], [8.288, 7.134, 11.012], [1.862, 1.843, 8.872], [3.276, 1.653, 5.726], [4.528, 7.848, 9.074], [8.346, 2.075, 9.903], [3.272, 4.984, 9.087], [0.696, 4.705, 11.284], [1.58, 6.08, 11.221], [7.157, 6.52, 11.95], [1.224, 6.883, 9.847], [7.012, 6.582, 7.643], [10.43, 3.977, 12.53], [3.934, 6.487, 6.264], [3.175, 8.573, 9.586], [9.583, 1.3, 7.591], [5.411, 6.386, 5.57], [4.66, 1.943, 6.544], [0.157, 7.94, 5.323], [6.974, 6.236, 6.042], [1.262, 6.946, 12.569], [3.26, 1.964, 9.741], [8.596, 1.653, 11.436], [1.915, 0.639, 7.78], [9.534, 1.0, 5.988], [1.792, 3.168, 7.909], [2.84, 7.321, 5.405], [8.152, 7.243, 8.603], [7.395, 0.229, 8.207], [2.162, 9.77, 5.519], [4.149, 7.168, 7.706], [7.429, 4.682, 5.723], [3.195, 5.057, 6.489], [1.643, 8.293, 5.902], [2.754, 3.193, 12.022], [5.103, 6.648, 10.031], [9.048, 9.944, 5.721], [7.467, 2.858, 7.637], [5.577, 8.481, 17.05], [4.918, 3.902, 10.747], [5.807, 0.448, 11.745], [4.41, 3.12, 7.634], [1.981, 0.748, 6.135], [3.904, 2.63, 11.089], [0.729, 1.56, 9.963], [5.616, 8.937, 8.692], [1.604, 0.35, 12.217], [7.337, 3.072, 6.028], [9.196, 7.953, 7.575], [1.437, 8.235, 7.499], [10.311, 6.956, 13.242], [7.104, 3.788, 15.147], [0.42, 8.718, 18.855], [2.134, 0.581, 22.249], [0.382, 6.98, 22.674], [7.449, 3.495, 18.955], [2.137, 9.828, 20.665], [7.164, 0.586, 18.209], [5.635, 9.835, 20.662], [9.133, 0.582, 22.247], [5.634, 7.308, 20.863], [9.112, 10.136, 18.461], [5.634, 0.585, 22.246], [9.119, 8.775, 16.992], [0.411, 0.738, 18.872], [5.634, 2.058, 20.856], [5.201, 4.387, 15.148], [7.385, 8.422, 21.145], [7.385, 4.539, 22.619], [5.634, 5.834, 22.25], [0.386, 3.167, 21.147], [3.885, 4.539, 22.622], [0.316, 3.493, 19.057], [7.483, 7.529, 17.101], [0.372, 2.2, 17.458], [1.963, 1.019, 16.861], [3.851, 5.999, 18.919], [0.355, 6.057, 18.761], [1.964, 3.548, 17.096], [0.384, 4.537, 22.619], [9.135, 7.303, 20.853], [4.087, 0.616, 18.192], [7.387, 6.982, 22.672], [9.316, 1.046, 16.922], [7.385, 3.172, 21.145], [2.134, 7.3, 20.859], [10.314, 7.2, 14.835], [3.883, 8.42, 21.149], [9.104, 4.902, 18.582], [7.385, 9.79, 22.62], [0.383, 9.787, 22.616], [7.424, 8.683, 19.004], [2.134, 2.05, 20.858], [3.891, 2.772, 15.163], [3.821, 8.679, 19.015], [3.882, 6.98, 22.677], [5.539, 4.699, 18.542], [9.135, 2.053, 20.858], [7.184, 5.961, 18.402], [3.767, 3.425, 18.978], [2.053, 4.911, 18.589], [3.884, 3.171, 21.147], [3.79, 7.322, 17.405], [9.364, 3.708, 16.915], [2.129, 10.07, 18.443], [2.134, 5.831, 22.251], [5.634, 4.586, 20.664], [3.884, 1.73, 22.673], [3.886, 9.789, 22.623], [3.589, 2.331, 17.146], [7.383, 1.732, 22.671], [9.132, 9.831, 20.662], [2.204, 8.71, 16.96], [5.652, 9.859, 18.586], [9.135, 4.58, 20.661], [0.384, 1.729, 22.677], [9.189, 6.264, 17.008], [0.411, 7.467, 17.145], [2.102, 6.243, 16.967], [9.134, 5.833, 22.245], [4.985, 5.692, 16.718], [0.385, 8.417, 21.145], [2.136, 4.579, 20.666], [7.203, 1.218, 12.13], [6.012, 7.487, 13.349], [7.551, 2.392, 16.959], [4.892, 5.74, 13.863], [5.491, 3.176, 17.154], [7.276, 6.927, 15.205], [0.678, 3.276, 13.768], [2.352, 1.899, 13.534], [8.757, 5.216, 15.136], [5.668, 9.536, 12.473]]}, "structure_after_r2SCAN": {"cell_angstrom": [10.5, 10.5, 28.0], "elements": "O O O O Si O O Si O Si O Si O O O O O Si Si O O Si Si Si O Si O O O Si O O O Si Si O O O Si O Si O O Si O Si O O Si O O O O O Si O O O O O O Si O Si Si O O O Si O O Si O O Hf O O O O O Hf O Hf Hf O O O Hf Hf O Hf Hf O O Hf Hf O O O O O O O O O Hf O O Hf Hf O O O O O O O Hf O O O Hf Hf Hf O Hf Hf O O O Hf O O O Hf O O O Hf O Hf O Hf O O Sm Sm O O O O Sm Sm O", "tags": "1110101011001110101010100111111101010000011100000000000110011100111100011122121222121121222221111111221212212122121121211121112222122112211121221111111111", "positions_angstrom": [[2.885, 5.963, 11.345], [7.622, 8.205, 9.862], [9.63, 0.651, 11.674], [5.884, 2.443, 5.595], [0.526, 0.25, 10.874], [0.564, 1.267, 5.51], [8.847, 3.29, 12.072], [8.22, 1.629, 8.395], [8.69, 6.145, 9.741], [4.003, 5.371, 10.383], [4.979, 0.571, 7.36], [3.121, 4.092, 7.777], [4.547, 1.663, 12.141], [0.518, 9.496, 9.81], [9.592, 5.555, 13.319], [8.508, 2.124, 5.355], [9.224, 7.791, 11.962], [9.2, 8.319, 5.972], [1.437, 8.34, 9.135], [8.0, 7.351, 5.366], [5.636, 0.772, 10.015], [5.835, 0.018, 8.613], [8.116, 7.096, 10.995], [1.862, 1.843, 8.872], [3.276, 1.653, 5.726], [4.377, 7.886, 9.084], [8.351, 2.079, 9.897], [3.214, 5.04, 9.044], [0.465, 4.815, 11.375], [1.312, 6.196, 11.238], [7.091, 6.425, 12.061], [0.962, 6.943, 9.84], [7.012, 6.582, 7.643], [10.136, 4.138, 12.604], [3.934, 6.487, 6.264], [3.0, 8.542, 9.614], [9.583, 1.3, 7.591], [5.411, 6.386, 5.57], [4.66, 1.943, 6.544], [0.157, 7.94, 5.323], [6.974, 6.236, 6.042], [1.078, 7.099, 12.59], [3.196, 2.033, 9.801], [8.502, 1.81, 11.467], [1.915, 0.639, 7.78], [9.534, 1.0, 5.988], [1.792, 3.168, 7.909], [2.84, 7.321, 5.405], [8.152, 7.243, 8.603], [7.395, 0.229, 8.207], [2.162, 9.77, 5.519], [4.149, 7.168, 7.706], [7.429, 4.682, 5.723], [3.195, 5.057, 6.489], [1.643, 8.293, 5.902], [2.435, 3.095, 12.127], [4.926, 6.733, 10.158], [9.048, 9.944, 5.721], [7.467, 2.858, 7.637], [4.569, 8.914, 16.651], [4.656, 4.013, 10.943], [5.71, 0.634, 11.638], [4.41, 3.12, 7.634], [1.981, 0.748, 6.135], [3.673, 2.689, 11.228], [0.674, 1.577, 9.908], [5.475, 8.986, 8.819], [1.631, 0.115, 12.002], [7.337, 3.072, 6.028], [9.196, 7.953, 7.575], [1.437, 8.235, 7.499], [10.093, 7.181, 13.192], [6.026, 4.156, 14.647], [-0.601, 9.168, 18.468], [1.106, 1.04, 21.836], [-0.647, 7.438, 22.26], [6.465, 3.93, 18.535], [1.109, 10.287, 20.252], [6.169, 0.985, 17.809], [4.606, 10.294, 20.248], [8.105, 1.041, 21.834], [4.606, 7.767, 20.449], [8.13, 10.555, 18.047], [4.606, 1.044, 21.833], [8.113, 9.168, 16.603], [-0.567, 1.19, 18.43], [4.606, 2.517, 20.443], [4.16, 4.714, 14.844], [6.357, 8.881, 20.732], [6.356, 4.998, 22.205], [4.606, 6.293, 21.837], [-0.643, 3.626, 20.734], [2.857, 4.998, 22.209], [-0.705, 3.905, 18.607], [6.484, 7.952, 16.685], [-0.605, 2.62, 16.973], [1.019, 1.413, 16.413], [2.849, 6.44, 18.535], [-0.679, 6.462, 18.317], [1.034, 3.953, 16.702], [-0.644, 4.996, 22.205], [8.107, 7.762, 20.439], [3.068, 1.026, 17.901], [6.359, 7.441, 22.259], [8.37, 1.401, 16.488], [6.357, 3.63, 20.731], [1.106, 7.759, 20.446], [9.798, 7.767, 14.634], [2.855, 8.879, 20.736], [8.098, 5.292, 18.103], [6.356, 10.248, 22.207], [-0.646, 10.246, 22.203], [6.404, 9.102, 18.601], [1.106, 2.509, 20.444], [3.146, 2.886, 14.946], [2.812, 9.098, 18.617], [2.854, 7.439, 22.264], [4.567, 5.188, 18.164], [8.107, 2.512, 20.444], [6.22, 6.408, 18.014], [2.762, 3.881, 18.625], [1.051, 5.333, 18.179], [2.855, 3.63, 20.734], [2.798, 7.741, 17.012], [8.375, 4.09, 16.422], [1.114, 10.484, 18.04], [1.106, 6.29, 21.838], [4.605, 5.045, 20.25], [2.855, 2.189, 22.26], [2.857, 10.248, 22.209], [2.637, 2.718, 16.888], [6.355, 2.191, 22.258], [8.104, 10.29, 20.249], [1.206, 9.128, 16.578], [4.658, 10.264, 18.19], [8.107, 5.039, 20.248], [-0.644, 2.188, 22.263], [8.161, 6.645, 16.484], [-0.58, 7.868, 16.735], [1.135, 6.644, 16.589], [8.106, 6.292, 21.831], [4.039, 6.146, 16.347], [-0.643, 8.876, 20.731], [1.108, 5.038, 20.253], [7.134, 1.273, 12.128], [5.244, 7.583, 12.67], [6.544, 2.742, 16.435], [3.924, 6.109, 13.624], [4.491, 3.678, 16.839], [6.264, 7.469, 14.76], [0.225, 3.239, 13.784], [1.734, 1.68, 13.597], [7.604, 5.699, 14.469], [5.445, 9.685, 12.215]]}, "notes_on_the_results": {"known_limit": "Where our DFT code holds a lanthanide's 4f shell in the core, it uses pslibrary's PAW files with an added f projector. That projector was set by agreement with VASP, so a repeat in VASP isn't wholly independent. "}, "run_times": ["melt and quench of 2 cells with the learned potential PET-MAD, 64 runs (154 atoms): 2,962 to 6,970 s each on 4 vCPUs (AMD EPYC).", "r²SCAN relaxation in our DFT code, 128 runs (154 atoms): 125 to 928 s each on 16 vCPUs (AMD EPYC, Intel Xeon).", "HSE06 single point in our DFT code, 4 runs (154 atoms): 391 to 704 s each on 16 vCPUs (AMD EPYC, Intel Xeon)."]}